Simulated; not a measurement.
{"formula": "Rb7H5S", "space_group": "Cmcm", "property": "refractive index and optical absorption", "method": {"name": "r²SCAN+rVV10 by independent particles, moved to HSE06's gap, without excitons, local fields, phonons or spin–orbit coupling", "program": "dft", "known_error": "In our tests on 54 crystals with direct gaps over 1.2 eV, it missed the refractive index measured below the gap by 3% on average, while Abbe numbers were about a quarter too high, and absorption near the edge was often only half the measured."}, "notes": ["The onsets share the error of HSE06's gap. In our tests on 150 semiconductors to which it gave 1 to 4 eV, HSE06 missed the measured gap by 0.3 eV on average, and was up to about 1 eV too narrow in ionic ones.", "Coordinates of k are in the reciprocal axes of the conventional cell.", "The remaining notes are on the crystal's structure and ground state.", "The gap in r²SCAN+rVV10 is typically 20 to 30% too narrow, by our tests."], "values": {"refractive_index_at_long_wavelengths": 1.69, "electronic_permittivity": 2.84, "refractive_index_at_589_nm": 1.75, "refractive_index_at_589_nm_by_polarisation": {"along a": 1.73, "along b": 1.76, "along c": 1.74}, "birefringence_at_long_wavelengths": 0.018, "birefringence_at_589_nm": 0.025, "abbe_number": 15, "onset_of_direct_absorption_at_1_per_μm_eV": 3.42, "onset_above_band_gap_eV": 0.02, "onset_of_direct_absorption_at_10_per_μm_eV": 4.0, "direct_absorption_at_589_nm_per_μm": 0, "efficiency_of_an_ideal_solar_cell_0.5_μm_thick_by_direct_absorption_percent": 1.1}, "structure": {"cell": {"a": 4.396, "b": 13.752, "c": 24.654}, "sites": [["Rb", "4c", 0, 0.4644, 0.25], ["Rb", "8f", 0, 0.0956, 0.6126], ["Rb", "8f", 0, 0.1853, 0.1741], ["Rb", "8f", 0, 0.3662, 0.5344], ["H", "4a", 0, 0, 0], ["H", "8f", 0, 0.274, 0.0713], ["H", "8f", 0, 0.458, 0.642], ["S", "4c", 0, 0.7991, 0.25]], "relaxed_in": "r²SCAN+rVV10", "starting_structure": "a calculated one from the Alexandria database"}, "ground_state": {"method": "r²SCAN+rVV10", "program": "dft", "energy_above_hull_meV_per_atom": 22, "magnetic_order": "none"}, "notes_on_the_results": {"notes": ["Every transition is moved up by 0.65 eV, which makes the least direct gap 3.41 eV, as in HSE06. That is also its band gap, to within 0.02 eV.", "The transition across r²SCAN+rVV10's least direct gap, at a point near k = (0, 0.17, 0), is weak: its Kane energy 2|p|²/m is 0.19 eV, as a mean over polarisations (0.57 along a, 0.00 along b and 0.00 along c). That is summed over the 2 transitions within about 0.03 eV of the lowest. The first transition at that point whose mean Kane energy is 1 eV or more lies 0.63 eV higher.", "Some polarisation reaches 1 per μm at 3.41 eV, and at 3.96 eV all of them do, a spread of 0.55 eV. By axis, it is first reached at 3.41 eV along a, 3.90 eV along b and 3.86 eV along c. In between, the strongest absorption falls back to 0.93 per μm, at 3.86 eV.", "Up to 10 eV, the mean ε₂, smoothed by 0.1 eV, has peaks of 1.8 at 4.2 eV, 2.7 at 5.2 eV and 1.9 at 8.5 eV."]}, "run_times": {"this_property": ["HSE06 single point with band energies (26 atoms, 20 k-points, bands at 4 k-points): 14 s on 32 vCPUs (AMD EPYC).", "r²SCAN+rVV10 single point with independent-particle optics (26 atoms, 40 k-points, 20-point k-mesh for the optics, 206 bands, k·p interpolation between the k-points): 51 s on 16 vCPUs (Intel Xeon).", "r²SCAN+rVV10 single point with independent-particle optics (26 atoms, 40 k-points, 1 k-point for the optics, 56 empty bands): 30 s on 16 vCPUs (Intel Xeon).", "Together these used 29 vCPU-minutes."]}}